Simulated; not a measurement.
{"material": "Hf₂Pd on 3C-SiC(110)", "family": "contacts to silicon carbide", "design": {"semiconductor": "3C-SiC", "face": "(110)", "contact": "Hf2Pd"}, "name": "Hf₂Pd on 3C-SiC(110)", "semiconductor": "3C-SiC", "semiconductor_face": "(110)", "contact": "Hf2Pd", "contact_structure": "relaxed from COD 1522586", "contact_space_group": "I4/mmm", "spin": "none, so any magnetic order is left out", "terminating_element": null, "segregated_element": null, "method": "Periodic cells of alternating semiconductor and contact, each with two interfaces and its own orientation of the contact, which takes the strain. The learned potential PET-MAD chose each cell's endings and arrangement. Our DFT code then relaxed all but the semiconductor's middle in r²SCAN (PAW, 480 eV). A barrier joins r²SCAN's Fermi level to the bulk's HSE06 band edges through the electrostatic potential in that middle, with spin–orbit coupling in the valence edge. It and the interface energy are means of the cell's two interfaces. The interface energy is against the bulk semiconductor and the strained contact, whose strain energy is the learned potential's, at the chemical potentials given, which are in the middle of any range that is left free, and against the pure element for any added atoms. That with no reservoir has each cell at the potentials that favour it least, of those that the two crystals allow. A relaxation has settled once its forces are under 0.12 eV/Å and the next step promises under 0.03 eV, or once they are under 0.35 eV/Å and two steps have gained under 0.03 eV.", "check_against_measurements": {"summary": "This method failed its comparison with measurements on such contacts. Against 8 published barriers of cleanly laid or reacted contacts on bare 6H-SiC, it was 0.39 eV off (root mean square), and 0.18 eV too high on average. Seven more, on oxygen-covered 3C-SiC, were 0.71 eV too low. Over all 15, the difference between two contacts was 0.51 eV off, which is worse than the 0.41 eV of predicting none, and had the right sign in only 12 of 23 pairs that differ by 0.2 eV or more. Most compounds, and interface energies, are unchecked. The calculated gaps are 0.11 to 0.14 eV under the measured ones in Hara's thesis (Kyoto University). So these values are this method's, and aren't known to be a real contact's.", "properties": {}}, "notes": ["with one cell, the barrier is that of the arrangement found, and another search could give a different one", "every interface is clean and at 0 K; the search lets the outer 3 to 4 Å of each crystal mix, which for a reactive metal can take up most or all of the contact, as that may be only 11 Å thick", "the search is short and can miss the lowest arrangement, and the barriers have no image lowering or band bending", "the k-mesh is shifted to leave out the zone's centre, so states at a band's very edge aren't sampled; a negative barrier means that the Fermi level lies in the band, and its size is rough", "VASP supplied the band edges' small steps from the k-mesh to the true extrema, and the spin–orbit shift"], "electron_barrier_eV": 0.48, "hole_barrier_eV": 1.75, "hse06_band_gap_eV": 2.22, "interface_energy_J_per_m2": 1.55, "interface_energy_with_no_reservoir_J_per_m2": 1.68, "values_are": "means over the cells", "cells_without_a_result": 0, "barrier_standard_error_eV": 0.27, "barrier_standard_error_is": "from the 0.27 eV by which such a contact's cells usually scatter", "chemical_potentials_against_the_elements_eV": {"Si": -0.36, "C": -0.36, "Hf": -0.39, "Pd": -0.78}, "cells": [{"contact_face": "(001)", "contact_strains_percent": [5.3, -0.7], "area_angstrom2": 67.0, "formula": "C65Hf35Pd18Si67", "electron_barrier_eV": 0.48, "hole_barrier_eV": 1.75, "interface_energy_J_per_m2": 1.55, "rough_electron_barriers_at_the_semiconductors_upper_and_lower_faces_from_the_field_in_its_middle_eV": [0.39, 0.56], "k_mesh": [4, 4, 1], "largest_force_eV_per_angstrom": 0.084, "relaxation_settled": true, "thickest_mixed_layer_angstrom": 0.6, "contact_atoms": 53, "contact_atoms_over_3.6_angstrom_from_the_semiconductors": 34, "structure_from_the_learned_potential": {"lattice_angstrom": [[-6.157, 4.354, 0.0], [-3.079, -8.707, 0.0], [4.037, 1.126, 36.295]], "species": ["Hf", "Hf", "Hf", "Hf", "Hf", "Hf", "Pd", "Pd", "Pd", "Pd", "Pd", "Pd", "Si", "Hf", "Hf", "Hf", "Hf", "Hf", "Si", "C", "Si", "C", "C", "C", "C", "Si", "Si", "Si", "Si", "C", "Si", "Si", "Si", "Si", "C", "Si", "C", "C", "C", "C", "C", "Si", "C", "C", "C", "Si", "Si", "Si", "Si", "Si", "C", "Si", "C", "Si", "C", "Si", "C", "Si", "C", "Si", "C", "Si", "C", "Si", "C", "Si", "C", "Si", "C", "Si", "C", "Si", "C", "Si", "C", "Si", "C", "Si", "C", "Si", "C", "Si", "C", "Si", "C", "Si", "C", "Si", "C", "Si", "C", "Si", "C", "Si", "C", "Si", "C", "Si", "C", "Si", "C", "Si", "C", "Si", "C", "Si", "C", "Si", "C", "Si", "C", "Si", "C", "Si", "C", "Si", "C", "Si", "C", "Si", "C", "Si", "C", "Si", "C", "Si", "C", "Si", "C", "C", "Si", "C", "Si", "C", "Si", "Si", "C", "Si", "C", "Si", "C", "C", "Si", "Si", "Si", "C", "Si", "C", "C", "Hf", "Hf", "Hf", "Hf", "Hf", "Hf", "Pd", "Pd", "Pd", "Pd", "Pd", "Pd", "Hf", "Hf", "Hf", "Hf", "Hf", "Hf", "Hf", "Hf", "Hf", "Hf", "Hf", "Hf", "Pd", "Pd", "Pd", "Pd", "Pd", "Pd", "Hf", "Hf", "Hf", "Hf", "Hf", "Hf"], "cartesian_positions_angstrom": [[-7.821, -3.638, -15.413], [-4.826, -2.075, -15.45], [-6.362, 0.706, -15.414], [-1.816, -0.668, -15.363], [-3.209, -5.058, -15.286], [-3.254, 2.221, -15.232], [-5.752, 2.909, -13.986], [-2.757, -2.63, -13.775], [-6.895, -1.683, -13.771], [-3.872, -7.468, -13.696], [-5.351, -4.097, -13.611], [-4.284, 0.346, -13.431], [-3.37, -5.248, -12.444], [-7.238, 0.427, -12.208], [-7.723, -3.892, -12.104], [-1.518, -0.901, -11.93], [-4.694, -1.929, -11.822], [-5.623, -6.505, -11.724], [-5.181, 2.12, -11.645], [-1.525, -3.236, -10.105], [-3.111, -4.287, -10.08], [-1.623, 0.998, -10.053], [-7.69, -3.278, -10.029], [-4.61, -3.193, -9.999], [-4.59, 1.19, -9.973], [-6.102, -4.31, -9.978], [-3.187, -0.08, -9.966], [-6.051, 0.0, -9.961], [-3.09, -8.676, -9.903], [-3.088, -5.46, -8.564], [-7.696, -2.18, -8.528], [-4.628, -6.564, -8.526], [-1.541, -2.192, -8.518], [-4.618, -2.182, -8.445], [-6.136, -5.439, -8.456], [-4.603, 2.212, -8.43], [-6.154, -1.096, -8.445], [-6.159, 3.251, -8.428], [-3.09, -1.113, -8.41], [-1.545, -3.274, -6.96], [-7.697, -3.257, -6.951], [-3.083, -4.367, -6.965], [-4.615, -7.612, -6.944], [-4.614, 1.09, -6.919], [-4.616, -3.275, -6.919], [-6.152, -4.346, -6.92], [-6.159, 0.004, -6.917], [-3.073, 0.004, -6.907], [-3.081, -8.7, -6.909], [-4.614, -2.179, -5.384], [-6.159, -5.441, -5.387], [-4.618, 2.178, -5.381], [-6.156, -1.09, -5.386], [-1.544, -2.183, -5.399], [-3.077, -5.441, -5.408], [-4.617, -6.527, -5.395], [-3.076, -1.09, -5.38], [-7.696, -2.178, -5.397], [-6.16, 3.263, -5.383], [-3.079, 0.0, -3.848], [-4.618, -3.265, -3.848], [-6.157, -4.354, -3.848], [-4.618, 1.088, -3.848], [0.0, 0.0, -3.848], [-1.539, -3.265, -3.848], [-3.079, -4.354, -3.848], [-1.539, 1.088, -3.848], [-6.157, 0.0, -3.848], [-7.696, -3.265, -3.848], [-4.618, -6.531, -2.309], [-3.079, -1.088, -2.309], [-4.618, -2.177, -2.309], [-6.157, -5.442, -2.309], [-7.696, -2.177, -2.309], [-6.157, 3.265, -2.309], [-1.539, -2.177, -2.309], [-3.079, -5.442, -2.309], [-4.618, 2.177, -2.309], [-6.157, -1.088, -2.309], [-3.079, -4.354, -0.77], [-1.539, 1.088, -0.77], [-3.079, 0.0, -0.77], [-4.618, -3.265, -0.77], [-6.157, 0.0, -0.77], [-7.696, -3.265, -0.77], [0.0, 0.0, -0.77], [-1.539, -3.265, -0.77], [-6.157, -4.354, -0.77], [-4.618, 1.088, -0.77], [-1.539, -2.177, 0.77], [-3.079, -5.442, 0.77], [-4.618, -6.531, 0.77], [-3.079, -1.088, 0.77], [-4.618, 2.177, 0.77], [-6.157, -1.088, 0.77], [-7.696, -2.177, 0.77], [-6.157, 3.265, 0.77], [-4.618, -2.177, 0.77], [-6.157, -5.442, 0.77], [0.0, 0.0, 2.309], [-1.539, -3.265, 2.309], [-3.079, -4.354, 2.309], [-1.539, 1.088, 2.309], [-6.157, -4.354, 2.309], [-4.618, 1.088, 2.309], [-6.157, 0.0, 2.309], [-7.696, -3.265, 2.309], [-3.079, 0.0, 2.309], [-4.618, -3.265, 2.309], [-7.696, -2.177, 3.848], [-6.157, 3.265, 3.848], [-1.539, -2.177, 3.848], [-3.079, -5.442, 3.848], [-4.618, -2.177, 3.848], [-6.157, -5.442, 3.848], [-4.618, 2.177, 3.848], [-6.157, -1.088, 3.848], [-4.618, -6.531, 3.848], [-3.079, -1.088, 3.848], [-6.151, 0.01, 5.377], [-7.702, -3.28, 5.406], [-0.005, -0.016, 5.415], [-1.535, -3.256, 5.402], [-3.078, 0.004, 5.393], [-4.613, -3.267, 5.373], [-6.164, -4.351, 5.375], [-4.618, 1.102, 5.428], [-3.075, -4.347, 5.356], [-1.543, 1.074, 5.374], [-3.078, -5.497, 6.833], [-4.642, -6.523, 6.881], [-6.141, -1.117, 6.871], [-4.593, -2.169, 6.902], [-6.176, -5.434, 6.914], [-7.675, -2.189, 6.948], [-1.568, -2.196, 6.968], [-3.072, -1.072, 6.954], [-4.615, 2.162, 7.022], [-6.164, 3.25, 7.04], [-3.132, -4.439, 8.333], [-4.553, -3.246, 8.377], [-4.642, -7.523, 8.416], [-6.068, -4.299, 8.422], [-6.15, -0.109, 8.428], [-3.066, -8.502, 8.489], [-1.592, -3.352, 8.496], [-3.031, 0.01, 8.535], [-7.629, -3.124, 8.573], [-4.663, 1.066, 8.589], [-6.563, 2.298, 9.859], [-4.957, -6.37, 10.254], [-3.818, -2.793, 10.373], [-7.774, -0.922, 10.404], [-7.495, -4.106, 10.606], [-4.703, 0.159, 10.745], [-2.201, -0.481, 11.273], [-6.015, -1.991, 12.104], [-3.14, -7.268, 12.13], [-1.38, -3.164, 12.182], [-4.654, 2.458, 12.23], [-4.716, -4.587, 12.318], [-5.47, -6.939, 13.652], [-3.745, -2.359, 13.667], [-0.754, -0.956, 13.669], [-2.273, -5.324, 13.734], [-6.96, -3.93, 13.802], [-5.394, 0.359, 13.846], [-1.528, -3.151, 15.678], [-6.136, -1.777, 15.738], [-4.615, -4.649, 15.641], [-3.113, -7.527, 15.679], [-4.626, 2.608, 15.689], [-3.051, -0.302, 15.761], [-3.834, -2.536, 17.392], [-2.324, -5.313, 17.253], [-6.905, -3.946, 17.331], [-5.431, -6.774, 17.371], [-0.721, -1.026, 17.389], [-5.415, 0.441, 17.313], [-1.502, -3.25, 18.991], [-6.164, -1.735, 19.017], [-4.612, -4.662, 19.013], [-3.068, -7.471, 18.922], [-4.634, 2.6, 18.985], [-3.099, -0.311, 18.949]]}, "structure_relaxed_in_r2scan": {"lattice_angstrom": [[-6.157, 4.354, 0.0], [-3.079, -8.707, 0.0], [4.036, 1.149, 36.331]], "species": ["Hf", "Hf", "Hf", "Hf", "Hf", "Hf", "Pd", "Pd", "Pd", "Pd", "Pd", "Pd", "Si", "Hf", "Hf", "Hf", "Hf", "Hf", "Si", "C", "Si", "C", "C", "C", "C", "Si", "Si", "Si", "Si", "C", "Si", "Si", "Si", "Si", "C", "Si", "C", "C", "C", "C", "C", "Si", "C", "C", "C", "Si", "Si", "Si", "Si", "Si", "C", "Si", "C", "Si", "C", "Si", "C", "Si", "C", "Si", "C", "Si", "C", "Si", "C", "Si", "C", "Si", "C", "Si", "C", "Si", "C", "Si", "C", "Si", "C", "Si", "C", "Si", "C", "Si", "C", "Si", "C", "Si", "C", "Si", "C", "Si", "C", "Si", "C", "Si", "C", "Si", "C", "Si", "C", "Si", "C", "Si", "C", "Si", "C", "Si", "C", "Si", "C", "Si", "C", "Si", "C", "Si", "C", "Si", "C", "Si", "C", "Si", "C", "Si", "C", "Si", "C", "Si", "C", "Si", "C", "C", "Si", "C", "Si", "C", "Si", "Si", "C", "Si", "C", "Si", "C", "C", "Si", "Si", "Si", "C", "Si", "C", "C", "Hf", "Hf", "Hf", "Hf", "Hf", "Hf", "Pd", "Pd", "Pd", "Pd", "Pd", "Pd", "Hf", "Hf", "Hf", "Hf", "Hf", "Hf", "Hf", "Hf", "Hf", "Hf", "Hf", "Hf", "Pd", "Pd", "Pd", "Pd", "Pd", "Pd", "Hf", "Hf", "Hf", "Hf", "Hf", "Hf"], "cartesian_positions_angstrom": [[-7.833, -3.634, -15.432], [-4.839, -2.118, -15.44], [-6.37, 0.704, -15.395], [-1.761, -0.679, -15.357], [-3.195, -5.064, -15.276], [-3.221, 2.214, -15.25], [-5.667, 2.887, -13.968], [-2.733, -2.568, -13.773], [-6.905, -1.701, -13.802], [-3.831, -7.476, -13.689], [-5.314, -4.074, -13.56], [-4.295, 0.29, -13.515], [-3.472, -5.281, -12.357], [-7.334, 0.366, -12.204], [-7.738, -3.899, -12.108], [-1.509, -0.912, -11.856], [-4.726, -1.887, -11.843], [-5.677, -6.552, -11.734], [-5.208, 1.987, -11.696], [-1.526, -3.214, -10.091], [-3.117, -4.261, -10.081], [-1.622, 0.946, -10.072], [-7.673, -3.271, -10.034], [-4.625, -3.174, -10.009], [-4.587, 1.193, -9.978], [-6.087, -4.335, -10.003], [-3.211, -0.1, -9.95], [-6.055, 0.014, -9.96], [-3.064, -8.661, -9.887], [-3.088, -5.456, -8.571], [-7.689, -2.17, -8.529], [-4.625, -6.573, -8.534], [-1.543, -2.187, -8.501], [-4.625, -2.184, -8.442], [-6.128, -5.446, -8.456], [-4.599, 2.219, -8.437], [-6.155, -1.084, -8.438], [-6.158, 3.256, -8.422], [-3.1, -1.116, -8.393], [-1.547, -3.274, -6.95], [-7.693, -3.255, -6.953], [-3.085, -4.369, -6.967], [-4.613, -7.618, -6.946], [-4.615, 1.094, -6.921], [-4.618, -3.276, -6.916], [-6.15, -4.349, -6.922], [-6.161, 0.006, -6.916], [-3.077, 0.002, -6.904], [-3.076, -8.699, -6.907], [-4.615, -2.179, -5.385], [-6.16, -5.441, -5.385], [-4.618, 2.18, -5.382], [-6.154, -1.087, -5.384], [-1.544, -2.181, -5.397], [-3.076, -5.444, -5.406], [-4.617, -6.528, -5.399], [-3.077, -1.089, -5.374], [-7.693, -2.177, -5.399], [-6.159, 3.264, -5.381], [-3.079, 0.0, -3.848], [-4.618, -3.265, -3.848], [-6.157, -4.354, -3.848], [-4.618, 1.088, -3.848], [0.0, 0.0, -3.848], [-1.539, -3.265, -3.848], [-3.079, -4.354, -3.848], [-1.539, 1.088, -3.848], [-6.157, 0.0, -3.848], [-7.696, -3.265, -3.848], [-4.618, -6.531, -2.309], [-3.079, -1.088, -2.309], [-4.618, -2.177, -2.309], [-6.157, -5.442, -2.309], [-7.696, -2.177, -2.309], [-6.157, 3.265, -2.309], [-1.539, -2.177, -2.309], [-3.079, -5.442, -2.309], [-4.618, 2.177, -2.309], [-6.157, -1.088, -2.309], [-3.079, -4.354, -0.77], [-1.539, 1.088, -0.77], [-3.079, 0.0, -0.77], [-4.618, -3.265, -0.77], [-6.157, 0.0, -0.77], [-7.696, -3.265, -0.77], [0.0, 0.0, -0.77], [-1.539, -3.265, -0.77], [-6.157, -4.354, -0.77], [-4.618, 1.088, -0.77], [-1.539, -2.177, 0.77], [-3.079, -5.442, 0.77], [-4.618, -6.531, 0.77], [-3.079, -1.088, 0.77], [-4.618, 2.177, 0.77], [-6.157, -1.088, 0.77], [-7.696, -2.177, 0.77], [-6.157, 3.265, 0.77], [-4.618, -2.177, 0.77], [-6.157, -5.442, 0.77], [0.0, 0.0, 2.309], [-1.539, -3.265, 2.309], [-3.079, -4.354, 2.309], [-1.539, 1.088, 2.309], [-6.157, -4.354, 2.309], [-4.618, 1.088, 2.309], [-6.157, 0.0, 2.309], [-7.696, -3.265, 2.309], [-3.079, 0.0, 2.309], [-4.618, -3.265, 2.309], [-7.696, -2.177, 3.848], [-6.157, 3.265, 3.848], [-1.539, -2.177, 3.848], [-3.079, -5.442, 3.848], [-4.618, -2.177, 3.848], [-6.157, -5.442, 3.848], [-4.618, 2.177, 3.848], [-6.157, -1.088, 3.848], [-4.618, -6.531, 3.848], [-3.079, -1.088, 3.848], [-6.147, 0.01, 5.379], [-7.698, -3.278, 5.402], [-0.005, -0.009, 5.409], [-1.534, -3.257, 5.397], [-3.078, 0.006, 5.399], [-4.611, -3.267, 5.372], [-6.162, -4.352, 5.379], [-4.617, 1.105, 5.425], [-3.074, -4.351, 5.358], [-1.544, 1.078, 5.373], [-3.075, -5.501, 6.832], [-4.638, -6.526, 6.888], [-6.134, -1.116, 6.868], [-4.587, -2.172, 6.907], [-6.169, -5.43, 6.916], [-7.67, -2.188, 6.947], [-1.561, -2.19, 6.958], [-3.068, -1.073, 6.96], [-4.614, 2.178, 7.015], [-6.162, 3.269, 7.016], [-3.122, -4.438, 8.32], [-4.545, -3.255, 8.382], [-4.64, -7.522, 8.433], [-6.065, -4.315, 8.446], [-6.114, -0.132, 8.439], [-3.062, -8.507, 8.504], [-1.57, -3.374, 8.471], [-3.041, 0.016, 8.544], [-7.627, -3.103, 8.59], [-4.655, 1.092, 8.592], [-6.54, 2.248, 9.808], [-5.055, -6.455, 10.316], [-3.816, -2.844, 10.386], [-7.764, -0.963, 10.373], [-7.53, -4.109, 10.618], [-4.69, 0.133, 10.767], [-2.193, -0.541, 11.242], [-6.044, -1.982, 12.163], [-3.146, -7.236, 12.145], [-1.41, -3.149, 12.159], [-4.647, 2.426, 12.205], [-4.784, -4.59, 12.288], [-5.493, -6.934, 13.707], [-3.731, -2.35, 13.672], [-0.73, -0.97, 13.691], [-2.298, -5.325, 13.757], [-6.955, -3.938, 13.818], [-5.447, 0.392, 13.847], [-1.546, -3.158, 15.697], [-6.155, -1.767, 15.704], [-4.618, -4.643, 15.644], [-3.123, -7.534, 15.681], [-4.635, 2.61, 15.701], [-3.062, -0.304, 15.764], [-3.899, -2.519, 17.398], [-2.279, -5.341, 17.297], [-6.937, -3.921, 17.375], [-5.432, -6.772, 17.374], [-0.688, -1.005, 17.401], [-5.401, 0.432, 17.348], [-1.507, -3.232, 19.025], [-6.162, -1.716, 19.06], [-4.6, -4.656, 19.061], [-3.064, -7.48, 19.008], [-4.624, 2.614, 19.032], [-3.09, -0.286, 18.991]]}}], "notes_on_the_results": {"notes": ["the search could add or remove atoms at the chemical potentials given, as if from a reservoir, and the interface energy includes what that gained; had the two crystals been their only source, with pure elements left over, the same cells would give 1.68 J/m², or less if those elements reacted in turn"]}, "run_times": ["structure search with the learned potential PET-MAD (185 atoms): 974 s on 16 vCPUs (AMD EPYC).", "r²SCAN relaxation in our DFT code (185 atoms): 306 s on 16 vCPUs (Intel Xeon).", "r²SCAN single point in our DFT code (185 atoms): 1,955 s on 16 vCPUs (Intel Xeon)."]}